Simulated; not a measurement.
{"formula": "CaHfTeO6", "space_group": "P-31c", "property": "Bader charges", "method": {"name": "r²SCAN, with Bader's analysis of the density", "program": "our DFT code", "known_error": "In our tests on over 100 crystals, our DFT code's and VASP's mean charges of an element differed by 0.01 e in the median, and by about 0.3 e at most, in perchlorates, where our DFT code's match a calculation with all the electrons."}, "notes": ["A Bader charge is not an oxidation state: in a salt it's usually smaller, and in an alloy it also counts how the atoms share the space.", "Our own script averages the atoms' charges, and gives any maximum of the density on a bond between two like atoms of a non-metal or metalloid to those atoms.", "The values leave out spin–orbit coupling.", "The remaining notes are on the crystal's structure and ground state.", "The gap in r²SCAN is typically 20 to 30% too narrow, by our tests."], "structure": {"cell": {"a": 5.349, "c": 9.855}, "sites": [["Ca", "2b", 0, 0, 0], ["Hf", "2c", "1/3", "2/3", 0.25], ["Te", "2d", "2/3", "1/3", 0.25], ["O", "12i", 0.0223, 0.3794, 0.641]], "relaxed_in": "r²SCAN", "starting_structure": "a calculated one from the Alexandria database"}, "values": {"mean_charges_e": {"Ca": 1.68, "Hf": 2.72, "Te": 3.44, "O": -1.31}, "mean_basin_volumes_Å3": {"Ca": 12.6, "Hf": 10.2, "Te": 8.4, "O": 15.2}}, "ground_state": {"method": "r²SCAN", "program": "our DFT code", "energy_above_hull_meV_per_atom": 27, "magnetic_order": "none"}, "run_times": {"this_property": ["Our DFT code, r²SCAN single point with Bader charges (18 atoms, 196 k-points): 21 s on 4 vCPUs (AMD EPYC)."]}}